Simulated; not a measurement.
{"property": "hyperfine couplings of a paramagnetic defect, as ESR and ENDOR would see them", "host": "polar orthorhombic HfO₂", "formula": "HfO2", "defect": "a vacancy of O next to a vacancy of O", "symbol": "v_O–v_O", "charge": 1, "spin_S": "1/2", "lies_on": "site 1 of O's 2 kinds (3 Hf at a mean 2.10 Å in the crystal) and site 2 of O's 2 kinds (4 Hf at a mean 2.18 Å in the crystal)", "method": "Every coupling is calculated by DFT, and not measured, in the plane-wave PAW program VASP 6.6.1 (a patched build), with the tensors as in Szász, Hornos, Marsman and Gali (Phys. Rev. B 88, 075202). Each is under its method's name: the screened hybrid HSE06; DD-PBE0, an unscreened hybrid with a share of 1/ε∞ = 0.212 of exact exchange (with ε∞ from r²SCAN in our DFT code); the meta-GGA r²SCAN; or the GGA PBEsol. With less exact exchange a trapped carrier tends to spread further. The cell has 144 sites, on r²SCAN's lattice from our DFT code, with the Γ point alone, a cutoff of 400 eV and the PAW files Hf_sv and O. The starting structure and the spin came from an earlier search over sites, shapes and spins, in r²SCAN and HSE06 in our DFT code. HSE06 relaxed it at that spin, aiming at forces under 0.05 eV/Å. Each method was then made self-consistent at that one structure and spin, from HSE06's orbitals. The contact term includes VASP's perturbative term for the core's polarisation at O, which VASP finds with a GGA's potential in every method. It leaves out the frozen core's polarisation at Hf. No quadrupole coupling is given for Hf, as the field gradient there depends too much on the PAW file or on spin–orbit coupling. The calculation is scalar-relativistic, with no spin–orbit coupling, and so has no g shift and no orbital term. It has no vibrations either. Nuclear spins, moments and abundances are from EasySpin's table, after Stone (IAEA INDC(NDS)-0658 and 0650).", "lab_check": "Couplings of a host's own d metal, or of a guest like it, with spin in its d shell are hardly checked, and may be as poor as those of other transition metals. For transition-metal guests' own nuclei, the method missed its check against 28 measured couplings: HSE06's median error in a coupling's size was 39%, with 8 within 30%. DD-PBE0's was 39%, r²SCAN's 51% and PBEsol's 48%. Even the 16 d³ and d⁵ ions of V to Fe, which have little orbital moment, were all too small in size in HSE06, by 30 to 57%. The 5 d⁷ and d⁸ ions of Co, Ni and Cu, whose orbital term is left out, were all too large, by 15 to 216%. For nuclei other than transition-metal guests' own, the method passed its check against 73 measured couplings of 45 centres: HSE06's median error in a coupling's size was 7%, with 65 within 30%. DD-PBE0's was 7%, r²SCAN's 10% and PBEsol's 19%. HSE06's median error in 16 measured quadrupole couplings' sizes was 8%, and 58 of 71 centres had the point group of their source's model. Signs weren't checked, and many of the measured values were read from abstracts or from others' tables. Another 8 measured centres have no finished calculation.", "known_error": "In tests in HSE06 on a few centres, the largest coupling of the atom with the most spin changed by up to 7% in a cell twice as large (5 centres, in SiC, AlN, Si₃N₄ and HfO₂), by up to 3% with a higher cutoff and finer grids (9 centres), and by under 1% when relaxed further (10). In the first two of those tests, weaker couplings changed by up to 11% and 6%. All of those were at the Γ point. For five more centres in smaller cells of InGaZnO₄, In₂O₃ and ZnO, three of them at a mean-value point, the higher cutoff and finer grids changed none by over 4%. In narrower gaps the spin reaches further, and the errors are larger: for Se⁺ in Si, in PBEsol, 512 sites on a mesh changed the nearest Si's coupling by about 20%, and a weaker one by over a factor of two. Each PAW file was tested on a few small radicals or free ions, against all-electron X2C in PySCF in the same functional, with the coupling's operator by our own code. Each isotope below has VASP's error in a for the worst test with s-like spin, and for the worst with pure p or d spin, whose a comes from polarisation alone, where there was such a test. Those errors are percentages of the all-electron HSE06 value, and a positive one lies on the side away from zero. With p or d spin, much of r²SCAN's and PBEsol's difference from HSE06 in a is this error in the core's treatment, so b and the atoms' spins compare the functionals more fairly. The field gradients weren't tested in that way. Quadrupole couplings of B, Zn, Ga, Ge and In may be somewhat off. Searching 61 defects again, with three times the random moves, found a lower state at 7 of their 183 stable charges (4%).", "definitions": "Couplings are for H = S·A·I, with the state's whole spin S, and include the sign of the isotope's magnetic moment. The isotropic part a is the contact term. The axial part b is half of the dipolar principal value of largest size, so an axial tensor has a + 2b along its axis and a − b across it. At g = 2, 28.0 MHz splits a line by 1 mT. Vzz is the electric field gradient's principal value of largest size, and η is |Vxx − Vyy|/|Vzz|. In the methods other than HSE06, b and Vzz are from the principal values whose axes lie nearest to HSE06's. An atom's spin is the net spin, in electrons, of all the space that is nearer to it than to any other atom, so a vacancy's is shared among its neighbours. The parts by angular momentum are those within its PAW sphere, which misses much of a diffuse orbital and can take in some of a neighbour's. Places are in Å from the defect's middle. They and the axes are in the Cartesian frame of the primitive cell below. A small v is a vacancy.", "notes": ["Spin lies in the d shell of Hf. Except in high-spin d⁵ and octahedral d³, the missing orbital term can change its couplings by up to a factor of three, or even their sign.", "In the search for starts this host's cell held electrons even around isovalent Zr, so a weakly held electron may be partly the host's own."], "structure_in_HSE06": {"in_words": "A 4-fold site of O is empty. A 3-fold site of O is empty. The two empty sites are 2.52 Å apart.", "atoms_as_element_x_y_z_spin": ["Hf -1.77 2.17 -1.54 0.10", "Hf 1.26 -2.96 1.03 0.21", "Hf -1.48 -0.17 1.01 0.15", "Hf 0.89 -0.18 -1.59 0.15", "Hf 1.24 2.16 1.01 0.03", "O -0.17 1.21 -2.72 0.02", "O -0.20 1.18 2.18 0.02", "O 2.85 -1.83 0.24 0.04", "O 2.20 0.82 -0.30 0.02", "O -2.96 0.80 -0.27 0.02", "O -2.21 -1.88 0.27 0.03", "O -0.84 -1.21 2.73 0.04", "O 0.31 3.78 0.22 0.01", "O -0.31 -3.81 -0.26 0.03", "O -2.26 3.12 0.28 0.01", "O -0.84 -1.20 -2.27 0.02", "O 1.77 -1.88 2.78 0.02"]}, "spin_on_all_atoms_by_element": {"HSE06": {"Hf": 0.68, "O": 0.32}, "DD-PBE0": {"Hf": 0.68, "O": 0.32}, "r²SCAN": {"Hf": 0.68, "O": 0.32}, "PBEsol": {"Hf": 0.68, "O": 0.32}}, "isotopes": {"¹⁷⁷Hf": {"I": "7/2", "γ/2π_MHz/T": 1.728, "Q_barn": 3.37, "natural_abundance_percent": 18.6, "tests_on_radicals": {"with pure d spin": "none", "with s-like spin": {"all_electron_a_in_HSE06_MHz": 511, "VASP's_error_percent": {"HSE06": 10, "r²SCAN": 10, "PBEsol": 12}}, "VASP's_error_in_b_in_HSE06_percent": -7}}, "¹⁷O": {"I": "5/2", "γ/2π_MHz/T": -5.774, "Q_barn": -0.0256, "natural_abundance_percent": 0.038, "tests_on_radicals": {"with s-like spin": {"all_electron_a_in_HSE06_MHz": -275, "VASP's_error_percent": {"HSE06": 3, "r²SCAN": 15, "PBEsol": 6}}, "with pure p spin": {"all_electron_a_in_HSE06_MHz": -58.8, "VASP's_error_percent": {"HSE06": 5, "r²SCAN": 69, "PBEsol": 19}}, "VASP's_error_in_b_in_HSE06_percent": 2}}}, "about_the_shells": "No symmetry was imposed on the runs. The approximate point group has those of the crystal's operations that keep the nearby atoms within 0.07 Å (0.2 Å in a flexible network, if its bonds match), and the main spins and their couplings within 15%, in HSE06 or on a mesh if one was run. Spins and tensors are averaged over it, since the supercell and its k-point often have less symmetry than the defect. Where they split like nuclei by more than that, the group found is too low. A shell is the nuclei of one element that lie about as far from the defect's middle and whose principal values match within about 5% of the largest, by symmetry or by chance. Its values are their mean, and its place, neighbours and axis are those of one of them. Only the defect's own atoms, those with the most spin and the most strongly coupled are given, and none that lies nearly as close to the defect's image in the next cell. The values are for one frozen structure, whose spin can be gathered on fewer atoms than ESR finds. A real centre that hops or tunnels between like distortions shows their average, and one on another of the host's sites may differ.", "approximate_point_group": "C1", "shells": [{"nucleus": "¹⁷⁷Hf", "count": 1, "role": "the one with the most spin in HSE06", "place_Å": "1.26 -2.96 1.03", "neighbours": "6 O at 2.10 to 2.21 Å", "spin_on_each_atom": {"HSE06": 0.214, "DD-PBE0": 0.211, "r²SCAN": 0.216, "PBEsol": 0.192}, "spin_in_its_sphere_in_HSE06": {"s": 0.005, "p": 0.007, "d": 0.065}, "isotropic_a_MHz": {"HSE06": 166, "DD-PBE0": 165, "r²SCAN": 171, "PBEsol": 156}, "axial_b_MHz": {"HSE06": 11.7, "DD-PBE0": 11.7, "r²SCAN": 11.5, "PBEsol": 11.0}, "principal_values_in_HSE06_MHz": [189, 155, 153], "axis_of_b_in_HSE06": "-0.56 0.76 -0.33"}, {"nucleus": "¹⁷⁷Hf", "count": 1, "place_Å": "-1.77 2.17 -1.54", "from_the_nearest_atom_with_the_most_spin_Å": 6.5, "neighbours": "6 O at 2.04 to 2.22 Å", "spin_on_each_atom": {"HSE06": 0.096, "DD-PBE0": 0.094, "r²SCAN": 0.103, "PBEsol": 0.083}, "spin_in_its_sphere_in_HSE06": {"s": 0.002, "p": 0.003, "d": 0.042}, "isotropic_a_MHz": {"HSE06": 48.6, "DD-PBE0": 47.4, "r²SCAN": 56.8, "PBEsol": 37.8}, "axial_b_MHz": {"HSE06": 5.38, "DD-PBE0": 5.39, "r²SCAN": 5.61, "PBEsol": 4.87}, "principal_values_in_HSE06_MHz": [59.4, 44.7, 41.7], "axis_of_b_in_HSE06": "0.70 -0.38 0.61"}, {"nucleus": "¹⁷⁷Hf", "count": 1, "place_Å": "0.89 -0.18 -1.59", "from_the_nearest_atom_with_the_most_spin_Å": 3.85, "neighbours": "5 O at 2.03 to 2.22 Å", "spin_on_each_atom": {"HSE06": 0.152, "DD-PBE0": 0.152, "r²SCAN": 0.143, "PBEsol": 0.16}, "spin_in_its_sphere_in_HSE06": {"s": 0.001, "p": 0.004, "d": 0.056}, "isotropic_a_MHz": {"HSE06": 28.0, "DD-PBE0": 29.0, "r²SCAN": 26.2, "PBEsol": 42.1}, "axial_b_MHz": {"HSE06": 7.76, "DD-PBE0": 7.79, "r²SCAN": 7.35, "PBEsol": 7.37}, "principal_values_in_HSE06_MHz": [43.5, 20.7, 19.7], "axis_of_b_in_HSE06": "-0.09 0.80 -0.60"}, {"nucleus": "¹⁷⁷Hf", "count": 1, "place_Å": "-1.48 -0.17 1.01", "from_the_nearest_atom_with_the_most_spin_Å": 3.92, "neighbours": "5 O at 2.01 to 2.20 Å", "spin_on_each_atom": {"HSE06": 0.155, "DD-PBE0": 0.156, "r²SCAN": 0.146, "PBEsol": 0.165}, "spin_in_its_sphere_in_HSE06": {"p": 0.003, "d": 0.063}, "isotropic_a_MHz": {"HSE06": -31.9, "DD-PBE0": -30.6, "r²SCAN": -33.9, "PBEsol": -12.3}, "axial_b_MHz": {"HSE06": 6.78, "DD-PBE0": 6.83, "r²SCAN": 6.37, "PBEsol": 6.72}, "principal_values_in_HSE06_MHz": [-41.5, -35.9, -18.4], "axis_of_b_in_HSE06": "-0.62 0.78 -0.09"}, {"nucleus": "¹⁷⁷Hf", "count": 1, "place_Å": "1.24 2.16 1.01", "from_the_nearest_atom_with_the_most_spin_Å": 5.12, "neighbours": "6 O at 2.03 to 2.20 Å", "spin_on_each_atom": {"HSE06": 0.028, "DD-PBE0": 0.028, "r²SCAN": 0.03, "PBEsol": 0.025}, "spin_in_its_sphere_in_HSE06": {"p": 0.001, "d": 0.009}, "isotropic_a_MHz": {"HSE06": 15.5, "DD-PBE0": 15.4, "r²SCAN": 16.9, "PBEsol": 14.7}, "axial_b_MHz": {"HSE06": 1.29, "DD-PBE0": 1.31, "r²SCAN": 1.39, "PBEsol": 1.21}, "principal_values_in_HSE06_MHz": [18.1, 14.3, 14.0], "axis_of_b_in_HSE06": "0.59 0.24 0.77"}, {"nucleus": "¹⁷O", "count": 1, "place_Å": "2.85 -1.83 0.24", "from_the_nearest_atom_with_the_most_spin_Å": 2.11, "neighbours": "3 Hf at 2.05 to 2.16 Å", "spin_on_each_atom": {"HSE06": 0.042, "DD-PBE0": 0.042, "r²SCAN": 0.042, "PBEsol": 0.039}, "spin_in_its_sphere_in_HSE06": {"s": 0.001, "p": 0.013}, "isotropic_a_MHz": {"HSE06": -10.9, "DD-PBE0": -10.7, "r²SCAN": -12.7, "PBEsol": -8.75}, "core's_part_of_a_in_HSE06_MHz": 2.19, "axial_b_MHz": {"HSE06": -3.02, "DD-PBE0": -3.03, "r²SCAN": -3.34, "PBEsol": -2.73}, "principal_values_in_HSE06_MHz": [-16.9, -8.01, -7.77], "axis_of_b_in_HSE06": "0.82 -0.51 0.25", "quadrupole_coupling_eQVzz/h_MHz": {"HSE06": 0.97, "DD-PBE0": 0.93, "r²SCAN": 0.83, "PBEsol": 0.74}, "η_in_HSE06": 0.71}, {"nucleus": "¹⁷O", "count": 1, "place_Å": "-0.84 -1.21 2.73", "from_the_nearest_atom_with_the_most_spin_Å": 3.22, "neighbours": "3 Hf at 2.05 to 2.13 Å", "spin_on_each_atom": {"HSE06": 0.044, "DD-PBE0": 0.044, "r²SCAN": 0.044, "PBEsol": 0.044}, "spin_in_its_sphere_in_HSE06": {"s": 0.001, "p": 0.016}, "isotropic_a_MHz": {"HSE06": -7.29, "DD-PBE0": -7.05, "r²SCAN": -9.81, "PBEsol": -4.76}, "core's_part_of_a_in_HSE06_MHz": 2.8, "axial_b_MHz": {"HSE06": -3.73, "DD-PBE0": -3.77, "r²SCAN": -3.96, "PBEsol": -3.59}, "principal_values_in_HSE06_MHz": [-14.7, -3.59, -3.53], "axis_of_b_in_HSE06": "0.78 -0.26 -0.57", "quadrupole_coupling_eQVzz/h_MHz": {"HSE06": 1.25, "DD-PBE0": 1.21, "r²SCAN": 1.13, "PBEsol": 1.0}, "η_in_HSE06": 0.67}, {"nucleus": "¹⁷O", "count": 1, "place_Å": "2.46 -4.23 2.24", "from_the_nearest_atom_with_the_most_spin_Å": 2.12, "neighbours": "4 Hf at 2.12 to 2.29 Å", "spin_on_each_atom": {"HSE06": 0.011, "DD-PBE0": 0.011, "r²SCAN": 0.012, "PBEsol": 0.012}, "spin_in_its_sphere_in_HSE06": {"s": 0.001, "p": 0.008}, "isotropic_a_MHz": {"HSE06": -10.0, "DD-PBE0": -9.91, "r²SCAN": -11.0, "PBEsol": -9.22}, "core's_part_of_a_in_HSE06_MHz": 1.21, "axial_b_MHz": {"HSE06": -1.73, "DD-PBE0": -1.75, "r²SCAN": -1.88, "PBEsol": -1.71}, "principal_values_in_HSE06_MHz": [-13.5, -8.32, -8.26], "axis_of_b_in_HSE06": "0.67 -0.44 0.60", "quadrupole_coupling_eQVzz/h_MHz": {"HSE06": -1.16, "DD-PBE0": -1.17, "r²SCAN": -1.19, "PBEsol": -1.14}, "η_in_HSE06": 0.83}], "agreement_between_methods": {"about": "Each is against HSE06. The overlap is 1 − Σ|s − s′|/Σ(|s| + |s′|) over all atoms, and is 1 where their spins are the same. The counts and the mean are over the shells above that have a principal value of 5 MHz or more in HSE06, and the mean is of the changes' sizes, in the principal value whose axis lies nearest to that of HSE06's largest. DD-PBE0 has nearly HSE06's share of exact exchange in this host, so their agreement is little test.", "DD-PBE0": {"overlap_of_the_atoms'_spins": 0.99, "shells_with_the_same_sign_of_a": "8 of 8", "same_strongest_shell": true, "mean_change_in_the_largest_principal_value_percent": 1}, "r²SCAN": {"overlap_of_the_atoms'_spins": 0.98, "shells_with_the_same_sign_of_a": "8 of 8", "same_strongest_shell": true, "mean_change_in_the_largest_principal_value_percent": 10}, "PBEsol": {"overlap_of_the_atoms'_spins": 0.95, "shells_with_the_same_sign_of_a": "8 of 8", "same_strongest_shell": true, "mean_change_in_the_largest_principal_value_percent": 19}}, "host_crystal": {"space_group": "Pca2_1", "primitive_cell_Å": ["0.0000 5.0301 0.0000", "0.0000 0.0000 5.0588", "5.2461 0.0000 0.0000"], "supercell_matrix": [[-2, 1, -1], [1, -2, -1], [-1, -2, 1]], "nearest_image_Å": 12.4}, "run_times": ["a rough start in PBEsol or PBEsol+U, an HSE06 relaxation, and the couplings in HSE06 and then in the three other methods, in VASP (142 atoms): 4,972 s on 16 vCPUs (Intel Xeon)."]}